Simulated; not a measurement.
{"formula": "Y2Pt5Cu5", "space_group": "Pmmm", "property": "optical response and colour of a metal", "method": {"name": "r²SCAN", "program": "dft", "known_error": "In our tests on 21 metals, its reflectance near 633 nm missed the measured one by 4 percentage points in the median, but by 19 to 28 in copper, TiN and AuAl₂, and in an earlier test by 38 in VN."}, "notes": ["The spectrum is that of independent particles, without local fields or spin–orbit coupling. The free electrons' damping isn't calculated, but taken as 0.1 eV. The transitions between bands are smeared by 0.1 eV, and their lifetimes, which would smooth peaks and dips, are left out.", "A reflectance is a flat surface's at normal incidence, and the colour is that of its mirror reflection in daylight. They and ε are means over polarisations. The film is free-standing and has that mean ε, and the sunlight is AM1.5G. The sphere is far smaller than the wavelength, and a value for a range is a mean over photon energy.", "r²SCAN puts the filled d bands of Cu too high, so any transitions from them begin too low, in a true metal by some tenths of an eV.", "The lowest plasmon is taken as the first energy at which ε₁ rises through zero with an ε₂ under 2, or under 5 if that zero is sharp."], "values": {"unscreened_plasma_energy_of_free_electrons_eV": 4.6, "least_unscreened_plasma_energy_over_polarisations_eV": 4.12, "polarisation_of_plasmon_and_onset": "along a", "lowest_plasmon_eV": null, "interband_onset_eV": null, "reflectance_percent": {"450 nm": 53, "550 nm": 60, "633 nm": 63, "650 nm": 64}, "permittivity_at_633_nm": {"ε1": -8.9, "ε2": 17}, "interband_ε2": {"0.5 eV": 67, "0.75 eV": 72, "1 eV": 44, "1.25 eV": 29, "1.5 eV": 26, "2 eV": 17, "3 eV": 10, "5 eV": 6.8}, "plasmonic_quality_−ε1/ε2_at_633_nm": 0.51, "colour_CIELAB": {"L*": 82, "a*": 0, "b*": 6, "C*": 6}, "sunlight_absorbed_by_an_opaque_piece_percent": 35, "daylight_through_a_10_nm_film_percent": 28, "width_of_hyperbolic_range_eV": 0.0, "absorption_of_a_small_sphere_in_water_um2_per_um3": {"400 to 700 nm": 19, "700 to 1350 nm": 4.4}, "mean_interband_ε2_from_800_to_2500_nm": 48}, "structure": {"cell": {"a": 4.314, "b": 5.037, "c": 8.973}, "sites": [["Y", "1a", 0, 0, 0], ["Y", "1g", 0, 0.5, 0.5], ["Pt", "1d", 0.5, 0, 0.5], ["Pt", "2q", 0, 0, 0.3233], ["Pt", "2r", 0, 0.5, 0.1651], ["Cu", "1f", 0.5, 0.5, 0], ["Cu", "4v", 0.5, 0.2498, 0.2426]], "relaxed_in": "r²SCAN", "starting_structure": "a calculated one from the Alexandria database"}, "ground_state": {"method": "r²SCAN", "program": "dft", "energy_above_hull_meV_per_atom": 23, "magnetic_order": "none"}, "notes_on_the_results": {"notes": ["The free electrons' plasma energy is 4.60 eV (5.2 along a, 4.5 along b and 4.1 along c). The plasmon is given for light polarised along a, where the crystal conducts best. That polarisation's ε₁ first rises through zero at 6.58 eV, but with an ε₂ of 3.0 that is too damped to count as a plasmon. With such a loss a zero counts only if its width is under a fifth of its energy, and this one's width is 4.98 eV. That polarisation has no plasmon up to 24 eV.", "For light polarised along a, the ε₂ of the transitions between bands is already over 1 at 0.3 eV, the lowest energy that is looked at, so no onset is given.", "At 633 nm, by axis, ε is −17 + 16i along a, −3.3 + 16i along b and −6.8 + 20i along c. Depending on the polarisation, it reflects 74% along a, 55% along b and 61% along c, a contrast of 19 points.", "The absorption of a small sphere of it in water has no strong, clear peak between 0.5 and 5 eV, but rises to 71 μm² per μm³ by 5 eV. The sphere's plasmon needs ε₁ near −3.5 and a small ε₂.", "From 6.59 eV to 8 eV, the highest that is looked at, ε₁ is negative for one polarisation and positive for another, and that is the widest of several such stretches. But to count as hyperbolic it has to be larger in size than ε₂ in both, and no such range is 0.05 eV wide. Within that stretch it comes nearest at 7.99 eV, where ε is 1.1 + 3.2i along a, −0.84 + 3.6i along b and −0.65 + 3.6i along c."]}, "run_times": {"this_property": ["r²SCAN single point with independent-particle optics (12 atoms, 320 k-points, 160-point k-mesh for the optics, 199 bands, k·p interpolation between the k-points): 3.2 min on 4 vCPUs (AMD EPYC)."]}}